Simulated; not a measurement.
{"formula": "NiPd2Pt", "space_group": "P4/mmm", "property": "relaxed structure and formation energy", "method": {"name": "r²SCAN", "program": "dft", "known_error": "On magnetic metals in our tests, it missed measured formation enthalpies by 0.08 eV per atom and volumes by 2% on average. Its competing phases and elements may have used any of our builds. Put on one zero, their energies agreed within 0.13 meV per atom in nine of ten, but about one magnetic run in fifty ended in another state."}, "notes": ["A learned potential took the relaxation's first steps, and DFT finished it. No distortion of lower symmetry was looked for, except any that an order of spins or orbitals brings, so the crystal may be unstable against one.", "The values with spin–orbit coupling rest on a further run, with no atom moved and the spins started along c. All the others leave it out.", "The hull is built from a list of measured and predicted phases of these elements, in the same method. Most of those were relaxed by a learned potential and then loosely by DFT, which in a few left the potential's cell as it was.", "In our tests the cohesive energies of 22 transition metals missed by 0.4 eV per atom on average, and a compound carries its elements' errors in proportion.", "The states at the Fermi level are averaged over about 0.1 eV.", "The formation energy is relative to ferromagnetic fcc Ni, fcc Pd (ferromagnetic in r²SCAN, unlike the real metal; the moments lower that metal by about 10 meV per Pd atom) and fcc Pt.", "r²SCAN can give a metal moments that are too large, or that the real one lacks, and can choose the wrong order."], "values": {"formation_energy_eV_per_atom": -0.018, "energy_above_hull_meV_per_atom": 55, "cohesive_energy_eV_per_atom": 4.65, "band_gap_eV": 0.0, "states_at_fermi_level_per_eV_per_atom": 1.32, "unenhanced_sommerfeld_coefficient_mJ_per_K2_per_mol_of_atoms": 3.1, "density_g_per_cm3": 13.76, "volume_Å3_per_atom": 14.08, "magnetic_order": "ferromagnetic", "kind_of_order_is_decided_in_this_method": true, "net_moment_μB_per_formula_unit": 1.88, "formation_energy_with_spin_orbit_eV_per_atom": -0.018, "band_gap_with_spin_orbit_eV": 0.0, "states_at_fermi_level_with_spin_orbit_per_eV_per_atom": 1.28, "dimensions_of_bonding": 3, "is_polar": false, "nearest_neighbours_Å": {"Ni–Pt": 2.71, "Pd–Pd": 2.71}, "neighbours": {"Ni": "4 Pt at 2.71 Å and 8 Pd at 2.71 Å [cuboctahedron]", "Pd": "4 Pd at 2.71 Å, 4 Ni at 2.71 Å and 4 Pt at 2.71 Å [cuboctahedron]", "Pt": "4 Ni at 2.71 Å and 8 Pd at 2.71 Å [cuboctahedron]"}, "shortest_distances_of_other_pairs_Å": {"Ni–Ni": 3.83, "Pt–Pt": 3.83}, "lowest_mixture_of_other_formulas": [{"formula": "NiPd3", "space_group": "P4/mmm", "share_of_atoms": 0.5, "formation_energy_eV_per_atom": -0.023, "structure_is_by_analogy": true}, {"formula": "NiPdPt2", "space_group": "P4/mmm", "share_of_atoms": 0.5, "formation_energy_eV_per_atom": -0.12, "structure_is_from": "Alexandria"}], "energy_above_that_mixture_meV_per_atom": 53}, "structure": {"cell": {"a": 3.832, "c": 3.836}, "sites": [["Ni", "1a", 0, 0, 0], ["Pd", "2e", 0, 0.5, 0.5], ["Pt", "1c", 0.5, 0.5, 0]], "relaxed_in": "r²SCAN", "before_relaxation": {"source": "a calculated one from the Alexandria database", "space_group": "P4/mmm", "cell": {"a": 3.867, "c": 3.876}, "sites": [["Ni", "1a", 0, 0, 0], ["Pd", "2e", 0, 0.5, 0.5], ["Pt", "1c", 0.5, 0.5, 0]]}}, "notes_on_the_results": {"notes": ["The crystal lies 55 meV per atom above another structure of this formula, one built by analogy with a form of CoPd₂Pt, in space group P4mm. That structure has a formation energy of −0.073 eV per atom and 14.0 Å³ per atom, and is listed with 4 atoms in its primitive cell. On its own mesh of k-points, that structure's gap is zero in r²SCAN."]}, "run_times": {"relaxation_and_ground_state": ["The learned potential PET-OMat, first guess at the structure, which DFT may not use (4 atoms): 9 s on 4 vCPUs (AMD EPYC).", "r²SCAN single point, 7 runs: from 8 s (4 atoms, 588 k-points, light settings) to 54 s (8 atoms, 320 k-points, spin-polarised, light settings) on 4 vCPUs (Intel Xeon), summing to 3.2 min.", "r²SCAN single point, 3 runs (spin-polarised): from 15 s (16 atoms, 150 k-points, light settings) to 85 s (16 atoms, 864 k-points) on 16 vCPUs, summing to 2.0 min.", "r²SCAN relaxation (4 atoms, 640 k-points, spin-polarised, 4 steps): 2.6 min on 4 vCPUs (Intel Xeon).", "r²SCAN single point, 5 runs (spin-polarised, light settings): from 24 s (8 atoms, 294 k-points) to 36 s (4 atoms, 768 k-points) on 4 vCPUs (Intel Xeon), summing to 2.5 min.", "r²SCAN relaxation, 3 runs (spin-polarised): from 10 s (4 atoms, 3,456 k-points, 4 steps) to 46 s (16 atoms, 160 k-points, 5 steps) on 16 vCPUs, summing to 71 s.", "r²SCAN single point with band energies (4 atoms, 3,456 k-points, bands at 322 k-points, spin-polarised): 15 s on 16 vCPUs (Intel Xeon).", "r²SCAN single point with density of states (4 atoms, 2,662 k-points, spin-polarised): 3.4 min on 4 vCPUs (Intel Xeon).", "r²SCAN+SOC single point with density of states (4 atoms, 2,662 k-points): 38 s on 16 vCPUs (Intel Xeon).", "Together these used 1.9 vCPU-hours."]}}